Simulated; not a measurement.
{"formula": "LaNb2Fe9", "space_group": "R-3m", "property": "orbital make-up of the electronic states", "method": {"name": "r²SCAN, with Löwdin's projections of the states", "program": "our DFT code", "known_error": "In our tests on 61 crystals, our DFT code and VASP agreed within 0.05 eV on a centre and 1 point on a share nine times in ten, but another choice of orbitals often changes a share by 10 to 60% of itself, and typically moves a centre by 0.1 eV, or by 0.3 for an early metal's d and 0.7 for a metal's p."}, "notes": ["Our DFT code projects the states on free atoms' orbitals, made orthogonal by Löwdin's method, and our own script averages over energy, so counts and shares are approximate.", "A shell's centre is the mean energy of the middle 80% of its filled states, over all its element's atoms, and its marks are the means around their 10% and 90% points. Its count includes its share of the bonds, so a formally empty shell has one too.", "Energies are from the Fermi level, and states are counted down to −12 eV, or −17 for La 5d and Nb 4d. A shell may have gaps between its marks, so its centre is a mean and needn't be a level. Weight in a distant band can pull a mark far out, and the centre too.", "Densities of states are of both spins, and are converged to about 5%, except beside narrow peaks and in dips. Those at the Fermi level are averaged over about 0.1 eV, so beside a steep edge they take in its tail.", "The rest of the states lies in shells that aren't named, such as most elements' outer s, or in no orbital, as between the atoms. Most metals' empty p shells aren't projected on, so their neighbours' counts and shares take in part of that weight.", "The d shell of La is wide enough to take in part of the neighbours' states, so its weight in the filled states and at the Fermi level can be too high.", "The f shell of La is empty in the free atom, so its count is mixed in from other states, and its weight in the filled states and at the Fermi level depends much on the projection.", "The remaining notes are on the crystal's structure and ground state.", "r²SCAN puts the magnetic metals Cr, Fe and Co too low in energy beside many of their compounds, so one that has been made can seem unstable, most of all where that element is among its competing phases.", "r²SCAN can give a metal moments that are too large, or that the real one lacks, and can choose the wrong order."], "structure": {"cell": {"a": 5.002, "c": 24.008}, "sites": [["La", "3a", 0, 0, 0], ["Nb", "6c", 0, 0, 0.145], ["Fe", "3b", 0, 0, 0.5], ["Fe", "6c", 0, 0, 0.333], ["Fe", "18h", 0.1656, 0.8344, 0.2462]], "relaxed_in": "r²SCAN", "starting_structure": "a guess, made by putting other elements into a known structure and scaling its cell"}, "values": {"filled_shells": {"La 5d": {"electrons_per_atom": 2.8, "centre_eV": -2.64, "lower_mark_eV": -4.9, "upper_mark_eV": -0.7}, "La 4f": {"electrons_per_atom": 0.3, "centre_eV": -1.66, "lower_mark_eV": -3.8, "upper_mark_eV": -0.4}, "Nb 4d": {"electrons_per_atom": 4.3, "centre_eV": -2.53, "lower_mark_eV": -4.6, "upper_mark_eV": -0.6}, "Fe 3d": {"electrons_per_atom": 6.7, "centre_eV": -2.57, "lower_mark_eV": -4.3, "upper_mark_eV": -0.9}}, "states_at_the_fermi_level_per_eV_per_atom": 0.75, "mean_states_per_eV_per_atom_in_ranges_from_the_fermi_level": {"−1.5 to 0 eV": 1.07, "−0.3 to 0 eV": 0.72, "0 to 0.3 eV": 0.84, "0 to 1.5 eV": 0.98}, "shares_at_the_fermi_level_percent": {"Fe 3d": 55, "Nb 4d": 25, "La 5d": 4, "La 4f": 1, "the rest": 16}, "states_at_the_fermi_level_per_eV_per_atom_of_its_element": {"La 5d": 0.34, "La 4f": 0.053, "Nb 4d": 1.12, "Fe 3d": 0.55}}, "ground_state": {"method": "r²SCAN", "program": "our DFT code", "energy_above_hull_meV_per_atom": 85, "magnetic_order": "ferrimagnetic"}, "notes_on_the_results": {"notes": ["Within 1.5 eV of the Fermi level the density of states, per eV and atom and averaged over about 0.1 eV, is highest (1.60) at the lower end of that range. Within 1.5 eV of the Fermi level it is lowest (0.56) at −0.45 eV."]}, "run_times": {"this_property": ["Our DFT code, r²SCAN single point with density of states (12 atoms, 8×8×8 k-mesh, 16×16×16 k-mesh for the density of states, spin-polarised): 94 s on 16 vCPUs (AMD EPYC)."]}}